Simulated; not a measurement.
{"formula": "CeAuZn", "space_group": "Pnma", "property": "orbital make-up of the electronic states", "method": {"name": "r²SCAN, with Löwdin's projections of the states", "program": "our DFT code", "known_error": "In our tests on 61 crystals, our DFT code and VASP agreed within 0.05 eV on a centre and 1 point on a share nine times in ten, but another choice of orbitals often changes a share by 10 to 60% of itself, and typically moves a centre by 0.1 eV, or by 0.3 for an early metal's d and 0.7 for a metal's p."}, "notes": ["Our DFT code projects the states on free atoms' orbitals, made orthogonal by Löwdin's method, and our own script averages over energy, so counts and shares are approximate.", "A shell's centre is the mean energy of the middle 80% of its filled states, over all its element's atoms, and its marks are the means around their 10% and 90% points. Its count includes its share of the bonds, so a formally empty shell has one too.", "In our tests against measurement (in arXiv:1505.05245 and arXiv:2007.11150), r²SCAN put the d states of Zn and Cd 1.6 to 3.2 eV too high.", "Energies are from the Fermi level, and states are counted down to −12 eV, or −17 for Ce 5d and Zn 3d. A shell may have gaps between its marks, so its centre is a mean and needn't be a level. Weight in a distant band can pull a mark far out, and the centre too.", "Densities of states are of both spins, and are converged to about 5%, except beside narrow peaks and in dips. Those at the Fermi level are averaged over about 0.1 eV, so beside a steep edge they take in its tail.", "The rest of the states lies in shells that aren't named, such as most elements' outer s, or in no orbital, as between the atoms. Most metals' empty p shells aren't projected on, so their neighbours' counts and shares take in part of that weight.", "The d shell of Ce is wide enough to take in part of the neighbours' states, so its weight in the filled states and at the Fermi level can be too high.", "These states are calculated without spin–orbit coupling, which would split Au 5d and Ce 4f.", "The remaining notes are on the crystal's structure and ground state.", "r²SCAN leaves the 4f electron of trivalent Ce at the Fermi level, which can make an insulator a metal. A partly filled 4f shell has several states in r²SCAN, and a calculation can end in one that is up to 0.1 eV per atom above the lowest.", "r²SCAN can give a metal moments that are too large, or that the real one lacks, and can choose the wrong order."], "caution": "The crystal's structure or ground state is in some doubt; see the notes after the results.", "values": {"filled_shells": {"Ce 5d": {"electrons_per_atom": 2.5, "centre_eV": -2.37, "lower_mark_eV": -6.0, "upper_mark_eV": -0.3}, "Ce 4f": {"electrons_per_atom": 1.2, "centre_eV": -0.31, "lower_mark_eV": -1.5, "upper_mark_eV": -0.2}, "Au 5d": {"electrons_per_atom": 9.6, "centre_eV": -5.0, "lower_mark_eV": -6.0, "upper_mark_eV": -4.3}, "Zn 3d": {"electrons_per_atom": 9.9, "centre_eV": -7.41, "lower_mark_eV": -7.6, "upper_mark_eV": -6.9}}, "states_at_the_fermi_level_per_eV_per_atom": 0.58, "mean_states_per_eV_per_atom_in_ranges_from_the_fermi_level": {"−1.5 to 0 eV": 0.72, "−0.3 to 0 eV": 1.32, "0 to 0.3 eV": 0.68, "0 to 1.5 eV": 1.64}, "shares_at_the_fermi_level_percent": {"Ce 5d": 40, "Ce 4f": 28, "Au 5d": 2, "the rest": 29}, "states_at_the_fermi_level_per_eV_per_atom_of_its_element": {"Ce 5d": 0.7, "Ce 4f": 0.48, "Au 5d": 0.043, "Zn 3d": 0.005}}, "structure": {"cell": {"a": 7.126, "b": 4.628, "c": 7.985}, "sites": [["Ce", "4c", 0.0074, 0.25, 0.2191], ["Au", "4c", 0.2785, 0.25, 0.9126], ["Zn", "4c", 0.1975, 0.25, 0.5812]], "relaxed_in": "r²SCAN", "starting_structure": "a calculated one from the Materials Project"}, "ground_state": {"method": "r²SCAN", "program": "our DFT code", "energy_above_hull_meV_per_atom": 0, "magnetic_order": "antiferromagnetic", "kind_of_order_is_decided_in_this_method": false}, "notes_on_the_results": {"notes": ["Within 1.5 eV of the Fermi level the density of states, per eV and atom and averaged over about 0.1 eV, is highest (4.19) at the upper end of that range. Within 1.5 eV of the Fermi level it is lowest (0.19) at the lower end of that range.", "The remaining notes are on the crystal's structure and ground state.", "Learned potentials relaxed some other structures of this formula and put them higher, and DFT didn't calculate them, so one may still be lower.", "The magnetic order is undecided, since the lowest states are too close to rank with confidence."]}, "run_times": {"this_property": ["Our DFT code, r²SCAN single point with density of states (12 atoms, 200 k-points, 1,134-point k-mesh for the density of states, spin-polarised): 5.4 min on 16 vCPUs (AMD EPYC)."]}}